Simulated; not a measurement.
{"formula": "K2NaBP2", "space_group": "C2/m", "property": "relaxed structure and formation energy", "method": {"name": "r²SCAN+rVV10", "program": "dft", "known_error": "On compounds with a large volume per atom in our tests, it missed measured formation enthalpies by 0.06 eV per atom and volumes by 1.7% on average. Its competing phases and elements may have used one too. Put on one zero, their energies agreed within 0.13 meV per atom in nine of ten, but about one magnetic run in fifty ended in another state."}, "notes": ["A learned potential took the relaxation's first steps, and DFT finished it. No distortion of lower symmetry was looked for, except any that an order of spins or orbitals brings, so the crystal may be unstable against one.", "The hull is built from a list of measured and predicted phases of these elements, in the same method. Most of those were relaxed by a learned potential and then loosely by DFT, which in a few left the potential's cell as it was.", "A label such as K1 counts that element's sites, in the structure's order.", "Our list of phases has no other structure of this formula, so none was compared.", "The gap in r²SCAN+rVV10 is typically 20 to 30% too narrow, by our tests."], "structure": {"cell": {"a": 12.406, "b": 4.959, "c": 12.019, "beta": 120.44}, "sites": [["K", "4i", 0.3234, 0, 0.4086], ["K", "4i", 0.4844, 0, 0.8227], ["Na", "4i", 0.2022, 0, 0.8669], ["B", "2a", 0, 0, 0], ["B", "2c", 0, 0, 0.5], ["P", "4i", 0.0323, 0, 0.3722], ["P", "4i", 0.1654, 0, 0.0896]], "relaxed_in": "r²SCAN+rVV10", "before_relaxation": {"source": "a measured one from the Crystallography Open Database", "space_group": "C2/m", "cell": {"a": 12.561, "b": 5.003, "c": 12.092, "beta": 120.94}, "sites": [["K", "4i", 0.3228, 0, 0.4084], ["K", "4i", 0.4827, 0, 0.8201], ["Na", "4i", 0.2029, 0, 0.8664], ["B", "2a", 0, 0, 0], ["B", "2c", 0, 0, 0.5], ["P", "4i", 0.0332, 0, 0.3741], ["P", "4i", 0.1641, 0, 0.0884]]}}, "values": {"formation_energy_eV_per_atom": -0.527, "energy_above_hull_meV_per_atom": 0, "cohesive_energy_eV_per_atom": 3.26, "band_gap_eV": 2.11, "gap_is_direct": false, "least_direct_gap_eV": 2.28, "density_g_per_cm3": 1.81, "volume_Å3_per_atom": 26.56, "magnetic_order": "none", "dimensions_of_bonding": 3, "is_polar": false, "nearest_neighbours_Å": {"B–P": 1.77, "Na–P": 2.87, "K–B": 3.12}, "neighbours": {"K1": "2 B at 3.12 Å, 6 P at 3.31 to 3.77 Å and 1 K at 3.78 Å", "K2": "2 B at 3.21 Å, 7 P at 3.34 to 3.92 Å and 4 Na (2 at 3.50, 1 at 3.79 and 1 at 3.80 Å)", "Na": "4 P (3 at 2.87 and 1 at 2.93 Å), 4 K (2 at 3.50, 1 at 3.79 and 1 at 3.80 Å) and 2 Na at 3.73 Å [NaP₄ tetrahedron, angles 100 to 119°]", "B1 and B2": "2 P at 1.77 Å (180° apart) and 4 K at 3.12 to 3.21 Å", "P1": "1 B at 1.77 Å, 1 Na at 2.87 Å and 5 K (2 at 3.34, 2 at 3.39 and 1 at 3.41 Å)", "P2": "1 B at 1.77 Å, 3 Na (2 at 2.87 and 1 at 2.93 Å) and 6 K at 3.31 to 3.92 Å"}, "lowest_mixture_of_other_formulas": [{"formula": "K3BP2", "space_group": "C2/c", "share_of_atoms": 0.667, "formation_energy_eV_per_atom": -0.543, "structure_is_from": "the Materials Project"}, {"formula": "Na3P", "space_group": "P6_3/mmc", "share_of_atoms": 0.222, "formation_energy_eV_per_atom": -0.464, "structure_is_from": "the Materials Project"}, {"formula": "BP", "space_group": "F-43m", "share_of_atoms": 0.111, "formation_energy_eV_per_atom": -0.495, "structure_is_from": "the Materials Project"}], "energy_above_that_mixture_meV_per_atom": -7}, "measured": ["Measured at an unlisted temperature: a = 12.561 Å, b = 5.003 Å, c = 12.092 Å and β = 120.94° (Zeitschrift für Kristallographie 194, 133, 1990; COD 8103457). The relaxed volume is 2.2% smaller. In the measured cell, the relaxed fractional coordinates put every atom within 0.03 Å of its measured place.", "Measured: volume 27.16 Å³/atom (diffraction)."], "notes_on_the_results": {"notes": ["Through its 4 P, Na shares edges with 2 Na, and corners with 2 Na (Na–P–Na 119°). That count leaves out K and B.", "The formation energy is relative to bcc K, bcc Na, α-rhombohedral B and black P (measured enthalpies usually start from red P or else from white P, which lies higher).", "The relaxed crystal is itself among the listed phases, one from the Materials Project, and the Materials Project or the COD lists a sample in its space group.", "No moments survive from a start with parallel spins.", "The band gap is indirect, from the zone-boundary point k = (1, 0, 0) to the zone-boundary point k = (0.5, 0.5, −0.5). The least direct gap lies at a point near k = (0.59, 0, 0.09). Here k is in the reciprocal axes of the conventional cell."]}, "run_times": {"relaxation_and_ground_state": ["r²SCAN+rVV10 single point (12 atoms, 30 k-points, spin-polarised): 15 s on 4 vCPUs (AMD EPYC).", "r²SCAN+rVV10 single point (12 atoms, 144 k-points): 6 s on 16 vCPUs (AMD EPYC).", "r²SCAN+rVV10 relaxation (12 atoms, 30 k-points, 5 steps): 6 s on 16 vCPUs (AMD EPYC).", "r²SCAN+rVV10 single point with band energies, 2 runs (12 atoms, 30 k-points): 6 s (bands at 52 k-points) and 7 s (bands at 41 k-points) on 16 vCPUs (AMD EPYC).", "r²SCAN+rVV10 single point with band energies (12 atoms, 30 k-points, bands at 12 k-points): 6 s on 4 vCPUs (AMD EPYC).", "Together these used 8.1 vCPU-minutes."]}}